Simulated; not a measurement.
{"formula": "Sb3AsS6", "space_group": "Cmc2_1", "property": "Mössbauer parameters", "of": {"nucleus": "121Sb"}, "method": {"name": "r²SCAN+rVV10", "program": "dft", "known_error": "In our tests its isomer shifts missed 16 measured ones by 0.5 mm/s on average, and its quadrupole couplings missed 83 measured ones of various elements, three of them Sb's, by 10% in the median."}, "notes": ["The parameters are for atoms at rest. Velocities are for the γ ray of 37.13 keV. The coupling is eQVzz, for the ground level's tabulated quadrupole moment Q of −543 mb (Stone, IAEA, INDC(NDS)-0833, 2021). A site's number counts its element's sites in the structure's order.", "The isomer shift is against InSb, from the density at the nucleus by a straight line that is fitted to the measured shifts of 16 sites. In our tests that line put InSb itself at +0.47 mm/s, and not at zero. How well it ranks similar crystals hasn't been tested.", "Spin–orbit coupling is left out, which can move the gradients at and beside Sb. In our tests it moved some heavy elements' by next to nothing, and Bi's in Bi₂Se₃ by over half.", "The remaining notes are on the crystal's structure and ground state.", "The gap in r²SCAN+rVV10 is typically 20 to 30% too narrow, by our tests."], "caution": "The crystal's structure or ground state is in some doubt; see the notes after the results.", "structure": {"cell": {"a": 10.45, "b": 15.54, "c": 6.658}, "sites": [["Sb", "4a", 0, 0.1093, 0], ["Sb", "8b", 0.1907, 0.3799, 0.103], ["As", "4a", 0, 0.3273, 0.529], ["S", "4a", 0, 0.2544, 0.8337], ["S", "4a", 0, 0.4619, 0.2236], ["S", "8b", 0.1625, 0.2635, 0.3622], ["S", "8b", 0.17, 0.029, 0.8213]], "relaxed_in": "r²SCAN+rVV10", "starting_structure": "a calculated one from the Alexandria database"}, "values": {"sites": {"Sb1": {"isomer_shift_mm_per_s": -5.12, "quadrupole_coupling_mm_per_s": 7.94, "Vzz_1e21_V_per_m2": -18.1, "asymmetry": 0.15, "Vzz_axis": "at 56° to its shortest bond (to S)"}, "Sb2": {"isomer_shift_mm_per_s": -5.54, "quadrupole_coupling_mm_per_s": 8.39, "Vzz_1e21_V_per_m2": -19.1, "asymmetry": 0.26, "Vzz_axis": "at 55° to its shortest bond (to S)"}}, "mean_isomer_shift_mm_per_s": -5.4}, "ground_state": {"method": "r²SCAN+rVV10", "program": "dft", "energy_above_hull_meV_per_atom": 102, "magnetic_order": "none"}, "notes_on_the_results": {"notes": ["By Löwdin's projections, Sb1's valence shell holds 1.82 s and 2.39 p electrons, of which the p orbital along the axis of Vzz holds 0.95 electrons, and the two across it 0.72 each on average; Sb2's valence shell holds 1.84 s and 2.37 p electrons, of which the p orbital along the axis of Vzz holds 0.92 electrons, and the two across it 0.72 each on average. These counts move charge from anions to cations, so they compare only between sites with like neighbours, and to about 0.03 electron. In our tests such counts followed large changes of a gradient, but not always those of about 10%. In a few test crystals an s electron was worth about −19 mm/s of shift, and a p electron +1.", "The remaining notes are on the crystal's structure and ground state.", "The crystal's relaxation moved far from the starting structure.", "Another structure of this formula, one from the Materials Project in space group Pmc2_1, whose strongest bonds, judged by their lengths, form chains, lies 82 meV per atom below the crystal."]}, "run_times": {"this_property": ["r²SCAN+rVV10 single point with electric field gradients (20 atoms, 72 k-points): 17 s on 16 vCPUs (AMD EPYC).", "r²SCAN+rVV10 single point (20 atoms, 72 k-points): 26 s on 16 vCPUs (AMD EPYC).", "Together these used 11 vCPU-minutes."]}}